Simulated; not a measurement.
{"formula": "Mg3CdTe4", "space_group": "P-43m", "property": "a dopant's or impurity's charge states, levels and formation energy", "of": {"defect": "Ta on Cd's site"}, "series": ["Guests on Cd's site in Mg3CdTe4 (P-43m)", "Ta on Cd's site in different crystals"], "results": {"r²SCAN+rVV10": {"method": {"name": "r²SCAN+rVV10 supercell at one k-point, searched from several starting structures in PBEsol, corrected for its size, and set against HSE06's band edges, with the energies of the states that are stable or nearly so from a larger supercell of 96 atoms", "program": "VASP 6.6.1 for the supercells and the alignment of the band edges, and our DFT code for the host's permittivities, gap in HSE06 and competing phases, with our own scripts for the search, the relaxations and the size correction", "known_error": "As it's run here, against 33 measured levels of 4d and 5d metals on a site (21 in Si or Ge), this method was 0.18 eV off on average, or 14% of the gap (35% at worst), and mostly too high, where guessing mid-gap is 26% off. Any that it didn't find in the gap (5) count as at its edge. That passed our mark. The tests of the method as it's run here weren't blind: the calculation, and our rules for which values count, were refined after results on those cases had been seen, though nothing was fitted to them. Formation energies were checked only for 8 interstitial 3d metals in Si, and were 0.43 eV (16%) from measured ones on average, and mostly too low.", "formation_energies": "They are VASP's, all raised by 0.01 eV, which is our DFT code's difference from it on single points at a charge of +1, each with its own elements. That is because VASP's PAW files here are lighter."}, "values": {"host_band_gap_in_HSE06_eV": 2.75, "stable_charges": [3, 2, 1, 0], "transition_levels": [{"charges": "+3/+2", "above_valence_band_eV": 0.23, "below_conduction_band_eV": 2.53}, {"charges": "+2/+1", "above_valence_band_eV": 0.69, "below_conduction_band_eV": 2.07}, {"charges": "+1/0", "above_valence_band_eV": 2.22, "below_conduction_band_eV": 0.53}], "formation_energy_with_fermi_level_at_valence_band_top_eV": {"+3": 0.19, "+2": 0.42, "+1": 1.11, "0": 3.33, "-1": 6.31, "-2": 9.38}, "formation_energy_with_fermi_level_in_mid_gap_eV": 2.48, "growth_for_these_energies": {"favours_the_defect": "most", "chemical_potentials_from_elements_at_0_K_eV": {"Ta": -0.09, "Cd": -0.4}, "in_equilibrium_with": ["solid Ta₂₁Te₁₃ from the Materials Project", "solid Ta₂Te₃ from the Materials Project", "solid CdTe from the Materials Project"]}, "unpaired_electrons": {"+3": 0, "+2": 1, "+1": 2, "0": 3}, "capture_of_a_carrier": {"charge_before": 2, "captures": "electron", "zero_phonon_line_eV": 2.07, "relaxation_energy_eV": 0.27, "mean_phonon_energy_meV": 26, "huang_rhys_factor": 10.6, "classical_barrier_to_nonradiative_capture_eV": 2.93, "emission_peak_if_radiative_eV": 1.79, "emission_width_at_300_K_eV": 0.29}}, "bader_charges": {"method": "Bader's partition of r²SCAN+rVV10's density in our DFT code, on VASP's structures and spins, in units of e. They are usually much smaller than formal charges.", "by_the_cell's_charge": {"+3": {"guest": 1.57, "atom_that_it_replaces": 0.62, "nearest_neighbours": [{"element": "Te", "count": 4, "mean_charge": -1.06, "in_the_perfect_crystal": -1.36}]}, "+2": {"guest": 1.44, "atom_that_it_replaces": 0.62, "nearest_neighbours": [{"element": "Te", "count": 4, "mean_charge": -1.2, "in_the_perfect_crystal": -1.36}]}, "+1": {"guest": 1.26, "atom_that_it_replaces": 0.62, "nearest_neighbours": [{"element": "Te", "count": 4, "mean_charge": -1.33, "in_the_perfect_crystal": -1.36}]}, "0": {"guest": 1.01, "atom_that_it_replaces": 0.62, "nearest_neighbours": [{"element": "Te", "count": 4, "mean_charge": -1.44, "in_the_perfect_crystal": -1.36}]}}}, "second_code": {"method": "Our DFT code repeated the stable states in r²SCAN+rVV10 as single points on VASP's structures and spins, with its own PAW files and its own energies of the elements. It then searched each for a lower electronic state, with the spin free and the atoms held. The structures, the band edges, any change in a larger supercell and any hydrogen-like estimate are taken from the first calculation, so those aren't checked.", "levels_above_valence_band": {"(+3/+2)": {"VASP_eV": 0.23, "dft_eV": 0.22, "difference_as_percent_of_the_gap": -0.4}, "(+2/+1)": {"VASP_eV": 0.69, "dft_eV": 0.69, "difference_as_percent_of_the_gap": 0.1}, "(+1/0)": {"VASP_eV": 2.22, "dft_eV": 2.22, "difference_as_percent_of_the_gap": 0.1}}, "formation_energy_from_the_elements_in_mid_gap": {"VASP_eV": 2.79, "dft_eV": 2.8, "difference_as_percent": 0.4}, "search_by_charge": {"+3": "It found no state more than 0.05 eV lower.", "+2": "It found no state more than 0.05 eV lower.", "+1": "It found no state more than 0.05 eV lower.", "0": "It found no state more than 0.05 eV lower."}}, "g0w0": {"method": "Our DFT code ran G₀W₀ from r²SCAN, without spin–orbit coupling, on the host's own cell, with a k-mesh of 3×3×3, and on the defect's closed shells, with the supercell's 48 sites and one k-point. A closed shell's quasiparticle gives the level with the atoms held, and our own code corrects that for the cell's size, taking its charge as a point. VASP's energy of the relaxation that follows is added where an electron leaves, and subtracted where one arrives. A level that takes several electrons at once is the mean of its steps. These levels weren't converged in the cell's size or checked against measurements, and a d or f level can depend strongly on the functional from which G₀W₀ starts.", "host's_gap_eV": 3.29, "levels": {"(+3/+2)": {"r²SCAN+rVV10's_level_as_percent_of_HSE06's_gap": 8, "G₀W₀'s_level_above_its_valence_band_eV": 0.56, "as_percent_of_its_gap": 17, "steps": [{"from_charge": 3, "to_charge": 2, "G₀W₀'s_level_with_the_atoms_held_eV": 0.8, "r²SCAN+rVV10's_relaxation_energy_eV": 0.28, "change_in_a_larger_supercell_eV": 0.04}]}}}}, "HSE06": {"method": {"name": "HSE06 supercell at one k-point, with the atoms relaxed from where r²SCAN+rVV10 left them after a search in PBEsol, and corrected for its size, with r²SCAN+rVV10's changes of energy in a larger supercell of 96 atoms", "program": "Our DFT code, after the semilocal runs in VASP 6.6.1, with our own scripts for the search, the relaxations and the size correction", "known_error": "As it's run here, against 33 measured levels of 4d and 5d metals on a site (21 in Si or Ge), this method was 0.12 eV off on average, or 10% of the gap (32% at worst), and mostly too high, where guessing mid-gap is 26% off. Any that it didn't find in the gap (6) count as at its edge. That passed our mark. The tests of the method as it's run here weren't blind: the calculation, and our rules for which values count, were refined after results on those cases had been seen, though nothing was fitted to them."}, "values": {"host_band_gap_eV": 2.75, "stable_charges": [3, 2, 1, 0], "transition_levels": [{"charges": "+3/+2", "above_valence_band_eV": 0.1, "below_conduction_band_eV": 2.65}, {"charges": "+2/+1", "above_valence_band_eV": 0.61, "below_conduction_band_eV": 2.14}, {"charges": "+1/0", "above_valence_band_eV": 2.13, "below_conduction_band_eV": 0.62}], "capture_of_a_carrier": {"charge_before": 0, "captures": "hole", "zero_phonon_line_eV": 2.13, "relaxation_energy_eV": 0.24, "mean_phonon_energy_meV": 27, "huang_rhys_factor": 8.8, "classical_barrier_to_nonradiative_capture_eV": 3.8, "emission_peak_if_radiative_eV": 1.9, "emission_width_at_300_K_eV": 0.27}}}, "DD-RSH-CAM": {"method": {"name": "DD-RSH-CAM supercell at one k-point, with the atoms relaxed from where r²SCAN+rVV10 left them after a search in PBEsol, and corrected for its size, with r²SCAN+rVV10's changes of energy in a larger supercell of 96 atoms", "program": "Our DFT code, after the semilocal runs in VASP 6.6.1, with our own scripts for the search, the relaxations and the size correction", "known_error": "As it's run here, against 31 measured levels of 4d and 5d metals on a site (21 in Si or Ge), this method was 0.17 eV off on average, or 13% of the gap (32% at worst), and mostly too high, where guessing mid-gap is 25% off. Any that it didn't find in the gap (6) count as at its edge. That passed our mark. It gave no value for 2 more. The tests of the method as it's run here weren't blind: the calculation, and our rules for which values count, were refined after results on those cases had been seen, though nothing was fitted to them."}, "values": {"host_band_gap_eV": 3.36, "stable_charges": [3, 2, 1, 0], "transition_levels": [{"charges": "+3/+2", "above_valence_band_eV": 0.25, "below_conduction_band_eV": 3.11}, {"charges": "+2/+1", "above_valence_band_eV": 0.74, "below_conduction_band_eV": 2.62}, {"charges": "+1/0", "above_valence_band_eV": 2.41, "below_conduction_band_eV": 0.95}], "capture_of_a_carrier": {"charge_before": 0, "captures": "hole", "zero_phonon_line_eV": 2.41, "relaxation_energy_eV": 0.26, "mean_phonon_energy_meV": 27, "huang_rhys_factor": 9.6, "classical_barrier_to_nonradiative_capture_eV": 4.51, "emission_peak_if_radiative_eV": 2.15, "emission_width_at_300_K_eV": 0.28}}}}, "agreement": "The functionals r²SCAN+rVV10, HSE06 and DD-RSH-CAM agree that this defect can turn positive (a donor level), and that it is stable at a charge of +3, +2, +1 and 0. A level counts here however deep it is, and needn't dope the crystal. Of the levels that can be compared, (+1/0) differs most: r²SCAN+rVV10, HSE06 and DD-RSH-CAM put it 81%, 77% and 72% of the way up their gaps, and differ by 9% of the gap. These results aren't independent: the hybrids start from r²SCAN+rVV10's structures and spins, or from each other's, and try no other charge, and r²SCAN+rVV10 takes HSE06's band edges.", "formation_energy_from_the_elements_in_mid_gap": {"about": "The guest comes from its element at 0 K, and any atom that it replaces returns to its own, so no compound limits their chemical potentials. The Fermi level is in the middle of HSE06's gap, and each method has its own lowest charge there. The elements have r²SCAN's structures and magnetic orders in each method, but for weak moments and moves worth under 0.05 eV, and any change that r²SCAN found in a larger supercell is added in each. Unless it's noted otherwise, the r²SCAN and rev-vdW-DF2 values are VASP's, shifted by our DFT code's difference from it on single points in r²SCAN. The HSE06 value comes from the same code and supercells as its levels, with no dispersion forces. The rev-vdW-DF2 value comes from single points in VASP on r²SCAN's structures and spins, at each charge within 0.5 eV of the lowest in r²SCAN. HSE06's and rev-vdW-DF2's formation energies haven't been checked against measurements. HSE06's value rests on elemental Ta, and a hybrid is poorly suited to a metal with partly filled d bands.", "r²SCAN+rVV10": {"program": "VASP, shifted towards our DFT code", "charge": 1, "energy_eV": 2.8}, "HSE06": {"program": "our DFT code", "charge": 1, "energy_eV": 2.72, "by_charge_with_fermi_level_at_valence_band_top_eV": {"+3": 0.63, "+2": 0.73, "+1": 1.35, "0": 3.48}}, "rev-vdW-DF2": {"program": "VASP, shifted towards our DFT code", "charge": 1, "energy_eV": 3.1}, "agreement": {"on_the_sign": "they agree", "spread_eV": 0.38, "spread_as_percent_of_the_mean_size": 13}}, "explaining_quantities": {"about": "These are for the first supercell, and the charges that came out stable, except those whose energy is only an estimate. Each functional relaxes from the last one's structure, and stops once it's predicted to gain under 8 meV more (16 in r²SCAN, after its first step), so distances may be a few hundredths of an Å off its own minimum, or still the last one's. One k-point can split bonds that should be equal, by as much as 6% for a soft centre in a narrow gap, and so a splitting of that size doesn't show a real distortion. A guest's move off its site may be false too. Orbitals are Kohn–Sham ones at the supercell's one k-point, which misses the band edges, and count from that functional's own valence-band top with no correction for the cell's charge, so they aren't transition levels. The nearest atoms needn't all be bonded.", "host_band_edges_on_r²SCAN+rVV10's_structure_with_the_mean_potentials_aligned": {"r²SCAN+rVV10": {"valence_band_top_eV": 0.0, "conduction_band_bottom_eV": 2.4}, "HSE06": {"valence_band_top_eV": -0.29, "conduction_band_bottom_eV": 2.46}}, "host_static_permittivity_in_r²SCAN_principal_values": [7.9, 7.9, 7.9], "r²SCAN+rVV10": {"moments_and_shares": "within VASP's atomic spheres", "nearest_atoms_of_the_replaced_atom_Å": {"Te": [2.83, 2.83, 2.83, 2.83]}, "by_charge": {"+3": {"nearest_atoms_Å": {"Te": [2.61, 2.62, 2.62, 2.63]}, "guest_off_its_site_Å": 0.02, "largest_move_of_a_host_atom_Å": 0.23, "the_cell's_moment_μB": 0, "highest_filled_orbital": {"eV": -0.41, "percent_on_the_guest": 0}, "lowest_empty_orbital": {"eV": 0.89, "percent_on_the_guest": 76}}, "+2": {"no_atom_moved_in_this_functional": true, "nearest_atoms_Å": {"Te": [2.68, 2.68, 2.69, 2.69]}, "guest_off_its_site_Å": 0.02, "largest_move_of_a_host_atom_Å": 0.16, "the_cell's_moment_μB": 1, "moment_on_the_guest_μB": 0.72, "highest_filled_orbital": {"eV": 0.52, "percent_on_the_guest": 72}, "lowest_empty_orbital": {"eV": 0.98, "percent_on_the_guest": 78}}, "+1": {"no_atom_moved_in_this_functional": true, "nearest_atoms_Å": {"Te": [2.73, 2.73, 2.73, 2.73]}, "guest_off_its_site_Å": 0.01, "largest_move_of_a_host_atom_Å": 0.11, "the_cell's_moment_μB": 2, "moment_on_the_guest_μB": 1.32, "highest_filled_orbital": {"eV": 0.86, "percent_on_the_guest": 77}, "lowest_empty_orbital": {"eV": 2.18, "percent_on_the_guest": 73}}, "0": {"nearest_atoms_Å": {"Te": [2.79, 2.79, 2.8, 2.8]}, "guest_off_its_site_Å": 0.09, "largest_move_of_a_host_atom_Å": 0.09, "the_cell's_moment_μB": 3, "moment_on_the_guest_μB": 1.77, "highest_filled_orbital": {"eV": 2.11, "percent_on_the_guest": 76}, "lowest_empty_orbital": {"eV": 2.62, "percent_on_the_guest": 73}}}}, "HSE06": {"moments_and_shares": "Hirshfeld's and Voronoi's, in our DFT code", "nearest_atoms_of_the_replaced_atom_Å": {"Te": [2.83, 2.83, 2.83, 2.83]}, "by_charge": {"+3": {"nearest_atoms_Å": {"Te": [2.62, 2.64, 2.65, 2.65]}, "guest_off_its_site_Å": 0.03, "largest_move_of_a_host_atom_Å": 0.21, "the_cell's_moment_μB": 0, "highest_filled_orbital": {"eV": -0.44, "percent_on_the_guest": 0}, "lowest_empty_orbital": {"eV": 1.34, "percent_on_the_guest": 57}}, "+2": {"no_atom_moved_in_this_functional": true, "nearest_atoms_Å": {"Te": [2.68, 2.68, 2.69, 2.69]}, "guest_off_its_site_Å": 0.02, "largest_move_of_a_host_atom_Å": 0.16, "the_cell's_moment_μB": 1, "moment_on_the_guest_μB": 0.83, "highest_filled_orbital": {"eV": 0.36, "percent_on_the_guest": 50}, "lowest_empty_orbital": {"eV": 1.51, "percent_on_the_guest": 60}}, "+1": {"nearest_atoms_Å": {"Te": [2.76, 2.75, 2.76, 2.76]}, "guest_off_its_site_Å": 0.01, "largest_move_of_a_host_atom_Å": 0.08, "the_cell's_moment_μB": 2, "moment_on_the_guest_μB": 1.62, "highest_filled_orbital": {"eV": 0.68, "percent_on_the_guest": 57}, "lowest_empty_orbital": {"eV": 2.62, "percent_on_the_guest": 51}}, "0": {"nearest_atoms_Å": {"Te": [2.78, 2.78, 2.78, 2.78]}, "guest_off_its_site_Å": 0.09, "largest_move_of_a_host_atom_Å": 0.11, "the_cell's_moment_μB": 3, "moment_on_the_guest_μB": 2.23, "highest_filled_orbital": {"eV": 2.08, "percent_on_the_guest": 55}, "lowest_empty_orbital": {"eV": 3.14, "percent_on_the_guest": 47}}}}, "DD-RSH-CAM": {"moments_and_shares": "Hirshfeld's and Voronoi's, in our DFT code", "nearest_atoms_of_the_replaced_atom_Å": {"Te": [2.84, 2.84, 2.84, 2.84]}, "by_charge": {"+3": {"nearest_atoms_Å": {"Te": [2.6, 2.63, 2.63, 2.63]}, "guest_off_its_site_Å": 0.03, "largest_move_of_a_host_atom_Å": 0.23, "the_cell's_moment_μB": 0, "highest_filled_orbital": {"eV": -0.45, "percent_on_the_guest": 0}, "lowest_empty_orbital": {"eV": 1.91, "percent_on_the_guest": 56}}, "+2": {"no_atom_moved_in_this_functional": true, "nearest_atoms_Å": {"Te": [2.69, 2.69, 2.69, 2.69]}, "guest_off_its_site_Å": 0.02, "largest_move_of_a_host_atom_Å": 0.16, "the_cell's_moment_μB": 1, "moment_on_the_guest_μB": 0.86, "highest_filled_orbital": {"eV": 0.12, "percent_on_the_guest": 44}, "lowest_empty_orbital": {"eV": 2.03, "percent_on_the_guest": 59}}, "+1": {"nearest_atoms_Å": {"Te": [2.76, 2.76, 2.76, 2.76]}, "guest_off_its_site_Å": 0.01, "largest_move_of_a_host_atom_Å": 0.08, "the_cell's_moment_μB": 2, "moment_on_the_guest_μB": 1.66, "highest_filled_orbital": {"eV": 0.41, "percent_on_the_guest": 52}, "lowest_empty_orbital": {"eV": 3.2, "percent_on_the_guest": 50}}, "0": {"nearest_atoms_Å": {"Te": [2.79, 2.79, 2.79, 2.8]}, "guest_off_its_site_Å": 0.1, "largest_move_of_a_host_atom_Å": 0.12, "the_cell's_moment_μB": 3, "moment_on_the_guest_μB": 2.29, "highest_filled_orbital": {"eV": 2.01, "percent_on_the_guest": 55}, "lowest_empty_orbital": {"eV": 3.76, "percent_on_the_guest": 45}}}}}, "structure": {"host": {"relaxed_in": "r²SCAN+rVV10", "relaxed_by": "our DFT code", "cell": {"a": 6.458}, "sites": [["Mg", "3c", 0, 0.5, 0.5], ["Cd", "1a", 0, 0, 0], ["Te", "4e", 0.2529, 0.2529, 0.2529]], "starting_structure": "an ordered model of a disordered alloy, made by putting other elements into a structure from the Materials Project or the Crystallography Open Database and relaxing it with the learned potential PET-OMat"}, "defect_in_r²SCAN+rVV10": {"supercell_vectors_Å": [[6.458, -6.458, 6.458], [6.458, -6.458, -6.458], [6.458, 12.917, 0.0]], "the_16_nearest_atoms_from_the_guest_by_charge_Å": {"+3": [["Te", -1.5, -1.51, 1.51], ["Te", 1.52, -1.51, -1.51], ["Te", -1.5, 1.53, -1.51], ["Te", 1.53, 1.52, 1.51], ["Mg", -3.28, -0.11, -3.28], ["Mg", 3.31, 0.12, -3.28], ["Mg", -0.11, -3.31, -3.29], ["Mg", -3.31, 0.08, 3.29], ["Mg", 0.13, 3.31, -3.28], ["Mg", -3.29, 3.31, 0.1], ["Mg", 0.1, -3.32, 3.29], ["Mg", -3.31, -3.3, -0.11], ["Mg", 3.32, -3.3, 0.09], ["Mg", -0.07, 3.33, 3.29], ["Mg", 3.34, -0.08, 3.29], ["Mg", 3.34, 3.31, -0.11]], "+2": [["Te", 1.54, 1.53, 1.57], ["Te", -1.54, -1.54, 1.57], ["Te", -1.53, 1.53, -1.58], ["Te", 1.53, -1.54, -1.58], ["Mg", 3.27, 0.08, -3.26], ["Mg", -3.27, -0.09, -3.26], ["Mg", 0.09, 3.27, -3.26], ["Mg", -0.06, 3.29, 3.25], ["Mg", -3.27, 3.27, 0.06], ["Mg", -0.09, -3.28, -3.26], ["Mg", -3.29, 0.06, 3.25], ["Mg", 3.29, 3.26, -0.08], ["Mg", 0.06, -3.3, 3.25], ["Mg", 3.3, -0.07, 3.25], ["Mg", 3.28, -3.28, 0.05], ["Mg", -3.28, -3.28, -0.08]], "+1": [["Te", 1.58, 1.57, 1.57], ["Te", -1.58, -1.58, 1.57], ["Te", 1.58, -1.58, -1.57], ["Te", -1.58, 1.58, -1.58], ["Mg", 3.24, 0.04, -3.24], ["Mg", 0.04, 3.24, -3.24], ["Mg", -3.24, -0.04, -3.24], ["Mg", -3.25, 0.03, 3.24], ["Mg", -0.03, 3.25, 3.23], ["Mg", -0.04, -3.25, -3.24], ["Mg", 0.03, -3.25, 3.23], ["Mg", 3.25, -0.03, 3.24], ["Mg", -3.24, 3.25, 0.03], ["Mg", 3.25, 3.24, -0.04], ["Mg", -3.25, -3.25, -0.04], ["Mg", 3.25, -3.25, 0.03]], "0": [["Te", 1.69, -1.64, -1.49], ["Te", -1.7, 1.65, -1.48], ["Te", 1.61, 1.58, 1.66], ["Te", -1.63, -1.55, 1.67], ["Mg", -0.02, -3.2, -3.1], ["Mg", 0.0, 3.21, -3.1], ["Mg", 3.26, 0.02, -3.13], ["Mg", -3.26, 0.01, -3.13], ["Mg", -3.25, -3.21, 0.09], ["Mg", -0.01, -3.19, 3.28], ["Mg", 3.24, 3.22, 0.09], ["Mg", 0.0, 3.21, 3.28], ["Mg", 3.24, -0.01, 3.3], ["Mg", 3.28, -3.25, 0.12], ["Mg", -3.25, 0.03, 3.3], ["Mg", -3.29, 3.27, 0.12]]}}}, "notes": {"on all the methods": ["Charges from +3 to −3 were calculated, in a supercell of 48 atoms whose images lie 11.2 Å apart. There, at one mean-value k-point, away from Γ, VASP relaxed 76 defect structures with PBEsol, and then, with r²SCAN+rVV10, the best at each charge that the defect held. A relaxation stops, often at its first step in the second functional, once it is predicted to gain under 4 meV more in the first or 8 meV in the second (16 after its first step), and that gain is counted. One that runs out of steps may have up to 50 meV left. The size correction (after Kumagai and Oba) uses a static permittivity of 7.9. Of the structures in PBEsol, 32 began from random distortions, at charges of +3, +2, +1, 0, −1 and −2, and nine of these came to no usable end. Where PBEsol left other forms near the best there, the lowest few were relaxed in r²SCAN+rVV10 too. Last, six in PBEsol began from the best structure of a nearby charge. That stage, with its finds carried to nearby charges, lowered the first supercell's own state by 0.13 eV at −1. Since the first supercell's size can decide between close structures, one more of them, at a charge of 0, was relaxed in r²SCAN+rVV10 in a larger one too. No clearly lower state came of that.", "Only the nearest neighbours are listed, so longer bonds may be left out.", "Every value leaves out spin–orbit coupling, which in r²SCAN+rVV10 narrows the host's gap by 0.26 eV (11%). It is strong in the 5d shell of Ta, so any level or spin that involves that shell is less sure.", "The host was relaxed with its symmetry kept. On a coarser k-mesh that both codes took, VASP's gap with the supercell's PAW files differs from our DFT code's in HSE06 by −0.081 eV (−3.0%), and in DD-RSH-CAM by −0.085 eV (−2.5%). The conduction-band bottom is set by our DFT code's gap, so depths below it from VASP's cells would change by as much against VASP's own.", "DD-RSH-CAM's share of exact exchange comes from the electronic permittivity in r²SCAN, and wasn't made self-consistent. Fitted to the screening in the random-phase approximation on r²SCAN's bands, its inverse range is 1.11 Å⁻¹.", "The search can still miss a lower structure. In 91 settled defects of a random sample, twelve further random starting structures at each charge that they held lowered the least energy at some Fermi level by over 0.1 eV in 11, in r²SCAN's first supercell. The median of those falls was 0.4 eV (17% of the gap), and the largest 1.9 eV. Counting unstable charges too, 27 of 424 states fell by over 0.1 eV. This record's values include no such further random structures.", "At a charge of −1, the stage with random starts replaced the search's earlier state, for a gain of under 0.5 eV. That earlier state didn't go on to any larger supercell or hybrid, where it could be the lower. ", "To scale any error here, 0.1 eV is 3.6% of this crystal's gap in HSE06. The tests and other runs of ours that the methods' notes cite mostly used earlier builds of the programs."], "on r²SCAN+rVV10": ["Aligned by the mean electrostatic potential, HSE06's valence-band top lies 0.29 eV below r²SCAN+rVV10's, and its conduction-band bottom 0.06 eV above r²SCAN+rVV10's, whose gap is 2.40 eV with the supercell's settings. Unless it is said below, a deep level stays put while those edges move, so its depth changes by that edge's shift.", "With r²SCAN+rVV10, VASP also relaxed the states that are stable or nearly so in a larger supercell, of 96 atoms whose images lie 15.8 Å apart, and corrected them likewise. That changed their energies by −0.08 eV at +3, −0.04 eV at +2, −0.02 eV at +1, −0.06 eV at 0 and −0.01 eV at −1. The results include those changes, while the structures and the relaxation that follows a capture are the first cell's. Any other charge takes the change of the nearest one that was repeated. Counting from the valence-band top, the first cell alone gave (+3/+2) at 0.19 eV; (+2/+1) at 0.67 eV; (+1/0) at 2.26 eV.", "No negative state was found to be stable in the gap (though the crossing (0/−1) lies only 0.23 eV inside the conduction band).", "At a charge of +3, it has 4 Te at 2.62 Å, where Cd had 4 Te at 2.83 Å. At a charge of +2, with one unpaired electron and 90% of the atoms' spin on one Ta, it has 4 Te at 2.68 Å, where Cd had 4 Te at 2.83 Å. At a charge of +1, with two unpaired electrons and 91% of the atoms' spin on one Ta, it has 4 Te at 2.73 Å, where Cd had 4 Te at 2.83 Å. At a charge of 0, with three unpaired electrons and 91% of the atoms' spin on one Ta, it has 4 Te at 2.80 Å, where Cd had 4 Te at 2.83 Å.", "These energies put the crystal 1 meV per atom above its competing phases of other formulas, which is within the functional's error, so it is taken as level with them, which narrows the chemical potentials' range or fixes them.", "At a charge of +2 the defect can capture an electron from the conduction-band bottom, which frees 2.07 eV. The atoms then move, by 2.1 amu^½ Å in mass-weighted distance, and give 0.27 eV to phonons, so the emission peaks at 1.79 eV. Of that relaxation, 0.08 eV is the correction for the cell's size, mostly for the ions' polarisation beyond it. The motion and its forces are only those within the cell. By the forces that set off that motion, the phonons' mean energy is 26 meV, and so the Huang–Rhys factor is 11. That makes the band 0.20 eV wide at half its height in the cold, and 0.29 eV at 300 K. The two states' parabolas cross 2.9 eV up, which is the classical barrier to capture without light. Any error in HSE06's gap passes into these energies. Stiff modes rule the phonons' mean energy, so the Huang–Rhys factor is a lower bound. This isn't the light of a transition within Ta's own d or f shells, which wasn't calculated. In our tests of an earlier version of this method in GaN, emission peaks were 0.15 to 0.9 eV too low, or 4 to 26% of its gap.", "Where Ta has a partly filled d or f shell, its levels are less sure, since r²SCAN misplaces such a shell. That near the valence-band top, and at so high a charge, (+3/+2) may not lie in the gap at all, given the error of the correction for the cell's size.", "With the Fermi level at the valence-band top, the formation energy is 13.11 eV at a charge of −3. By these runs that charge is never stable, and in a larger cell the defect may not keep it.", "The size correction reaches 1.8 eV in the first supercell, so the energy at a charge of +3 is less sure. The level (+3/+2) lies inside r²SCAN's own valence band, and would leave the gap if it moved with that edge to HSE06's. HSE06 often makes so wide a gap too narrow, by a few tenths of an eV or, in the widest, by over 2 eV, so levels may lie further from one edge or both than is given, and one just inside the true gap may be missed. The edges' error also passes into the formation energies of charged states, and of those with a shallow or localised carrier.", "The chemical potentials rest on energies at 0 K in r²SCAN+rVV10, by our DFT code, of the elements, the host and any competing phases, each relaxed within its symmetry and searched for lower magnetic states in small cells. Those phases were picked from lists of known and predicted crystals by earlier calculations and learned potentials' estimates, so one may have been missed. Unmeasured cells that seem to be only the host with a little of the guest weren't counted.", "The potentials depend on a compound of which our lists have no measured structure. If it isn't really so stable, the defect would usually cost less."], "on HSE06": ["Our DFT code then relaxed the perfect cell and seven of the defect's structures in HSE06, on the same lattice but without dispersion forces. The perfect cell's atoms hardly moved. The valence-band top and the gap of 2.75 eV are HSE06's by our DFT code for the crystal's own cell, whose atoms were relaxed likewise, but on a k-mesh and with its symmetry kept. That hardly changed the gap.", "At each structure's end our DFT code searched for a lower electronic state, with the net spin free. The atoms were held in that search, so it can miss a state that is lower only once they have moved. For the states that count it found none more than 0.03 eV lower.", "With r²SCAN+rVV10, VASP also relaxed the states that are stable or nearly so in a larger supercell, of 96 atoms whose images lie 15.8 Å apart, and corrected them likewise. That changed their energies by −0.08 eV at +3, −0.04 eV at +2, −0.02 eV at +1, −0.06 eV at 0 and −0.01 eV at −1. HSE06 wasn't run in that cell, and its energies at those charges are given the same changes. Any other charge takes the change of the nearest one that was repeated.", "As the Fermi level rises through the gap, the defect's charge goes from +3 to +2, then +1, then 0. (+3/+2) lies 0.10 eV above the valence-band top and 2.65 eV below the conduction-band bottom. (+2/+1) lies 0.61 eV above the valence-band top and 2.14 eV below the conduction-band bottom. (+1/0) lies 2.13 eV above the valence-band top and 0.62 eV below the conduction-band bottom. No negative state was found to be stable in the gap (though the crossing (0/−1) lies only 0.24 eV inside the conduction band).", "Counting from the valence-band top, the study from r²SCAN+rVV10's energies, in the same gap, has (+3/+2) at 0.23 eV; (+2/+1) at 0.69 eV; (+1/0) at 2.22 eV.", "At a charge of +3, it has 4 Te at 2.62 to 2.65 Å, where Cd had 4 Te at 2.83 Å. At a charge of +2, with one unpaired electron and 82% of the atoms' spin on one Ta, it has 4 Te at 2.68 Å, where Cd had 4 Te at 2.83 Å. At a charge of +1, with two unpaired electrons and 81% of the atoms' spin on one Ta, it has 4 Te at 2.76 Å, where Cd had 4 Te at 2.83 Å. At a charge of 0, with three unpaired electrons and 74% of the atoms' spin on one Ta, it has 4 Te at 2.78 Å, where Cd had 4 Te at 2.83 Å.", "The defect's own relaxation in HSE06 gained 0.01 eV at +3, 0.00 eV at +2, 0.00 eV at +1, 0.01 eV at 0, 0.01 eV at −1, 0.01 eV at −2 and 0.01 eV at −3.", "At a charge of 0 the defect can capture a hole from the valence-band top, which frees 2.13 eV. The atoms then move, by 2.9 amu^½ Å in mass-weighted distance, and give 0.24 eV to phonons, so the emission peaks at 1.90 eV. Of that relaxation, 0.10 eV is the correction for the cell's size, mostly for the ions' polarisation beyond it. The motion and its forces are only those within the cell. By the forces that set off that motion, the phonons' mean energy is 27 meV, and so the Huang–Rhys factor is 8.8. That makes the band 0.19 eV wide at half its height in the cold, and 0.27 eV at 300 K. The two states' parabolas cross 3.8 eV up, which is the classical barrier to capture without light. Any error in HSE06's gap passes into these energies. Stiff modes rule the phonons' mean energy, so the Huang–Rhys factor is a lower bound. This isn't the light of a transition within Ta's own d or f shells, which wasn't calculated. This hybrid's light, as it's calculated here, wasn't checked against measurement.", "Where Ta has a partly filled d or f shell, its levels are less sure, since its starting structures and spins come from semilocal functionals, and a hybrid too can misplace such a shell. That near the valence-band top, and at so high a charge, (+3/+2) may not lie in the gap at all, given the error of the correction for the cell's size.", "HSE06 often makes so wide a gap too narrow, by a few tenths of an eV or, in the widest, by over 2 eV, so levels may lie further from one edge or both than is given, and one just inside the true gap may be missed."], "on DD-RSH-CAM": ["Our DFT code then relaxed the perfect cell and seven of the defect's structures in DD-RSH-CAM, on the same lattice but without dispersion forces. The perfect cell's atoms moved by up to 0.01 Å, which gained 0.00 eV, and the defect's structures were given the same moves beforehand. The valence-band top and the gap of 3.36 eV are DD-RSH-CAM's by our DFT code for the crystal's own cell, whose atoms were relaxed likewise, but on a k-mesh and with its symmetry kept. That narrowed the gap by 0.01 eV. DD-RSH-CAM's share of exact exchange falls from 100% at short range to 18% at long range, which is the inverse of the crystal's electronic permittivity, and is half way between at 0.4 Å.", "At each structure's end our DFT code searched for a lower electronic state, with the net spin free. The atoms were held in that search, so it can miss a state that is lower only once they have moved. For the states that count it found none more than 0.03 eV lower.", "With r²SCAN+rVV10, VASP also relaxed the states that are stable or nearly so in a larger supercell, of 96 atoms whose images lie 15.8 Å apart, and corrected them likewise. That changed their energies by −0.08 eV at +3, −0.04 eV at +2, −0.02 eV at +1, −0.06 eV at 0 and −0.01 eV at −1. DD-RSH-CAM wasn't run in that cell, and its energies at those charges are given the same changes. Any other charge takes the change of the nearest one that was repeated.", "As the Fermi level rises through the gap, the defect's charge goes from +3 to +2, then +1, then 0. (+3/+2) lies 0.25 eV above the valence-band top and 3.11 eV below the conduction-band bottom. (+2/+1) lies 0.74 eV above the valence-band top and 2.62 eV below the conduction-band bottom. (+1/0) lies 2.41 eV above the valence-band top and 0.95 eV below the conduction-band bottom. No negative state was found to be stable in the gap (though the crossing (0/−1) lies only 0.01 eV inside the conduction band).", "Counting from the valence-band top, the study from r²SCAN+rVV10's energies, in HSE06's gap of 2.8 eV, has (+3/+2) at 0.23 eV; (+2/+1) at 0.69 eV; (+1/0) at 2.22 eV. That puts (+3/+2) 2.53 eV, (+2/+1) 2.07 eV and (+1/0) 0.53 eV below HSE06's conduction-band bottom.", "At a charge of +3, it has 4 Te at 2.60 to 2.63 Å, where Cd had 4 Te at 2.84 Å. At a charge of +2, with one unpaired electron and 85% of the atoms' spin on one Ta, it has 4 Te at 2.69 Å, where Cd had 4 Te at 2.84 Å. At a charge of +1, with two unpaired electrons and 83% of the atoms' spin on one Ta, it has 4 Te at 2.76 Å, where Cd had 4 Te at 2.84 Å. At a charge of 0, with three unpaired electrons and 76% of the atoms' spin on one Ta, it has 4 Te at 2.79 Å, where Cd had 4 Te at 2.84 Å.", "The defect's own relaxation in DD-RSH-CAM gained 0.01 eV at +3, 0.00 eV at +2, 0.00 eV at +1, 0.01 eV at 0, 0.01 eV at −1, 0.01 eV at −2 and 0.01 eV at −3.", "At a charge of 0 the defect can capture a hole from the valence-band top, which frees 2.41 eV. The atoms then move, by 3.0 amu^½ Å in mass-weighted distance, and give 0.26 eV to phonons, so the emission peaks at 2.15 eV. Of that relaxation, 0.10 eV is the correction for the cell's size, mostly for the ions' polarisation beyond it. The motion and its forces are only those within the cell. By the forces that set off that motion, the phonons' mean energy is 27 meV, and so the Huang–Rhys factor is 9.6. That makes the band 0.19 eV wide at half its height in the cold, and 0.28 eV at 300 K. The two states' parabolas cross 4.5 eV up, which is the classical barrier to capture without light. Any error in DD-RSH-CAM's gap passes into these energies. Stiff modes rule the phonons' mean energy, so the Huang–Rhys factor is a lower bound. This isn't the light of a transition within Ta's own d or f shells, which wasn't calculated. This hybrid's light, as it's calculated here, wasn't checked against measurement.", "Where Ta has a partly filled d or f shell, its levels are less sure, since its starting structures and spins come from semilocal functionals, and a hybrid too can misplace such a shell. That near the valence-band top, and at so high a charge, (+3/+2) may not lie in the gap at all, given the error of the correction for the cell's size."]}, "run_times": ["HSE06 single point, with a search for lower states, in our DFT code, 2 runs (48 atoms): 160 to 282 s each on 8 vCPUs (AMD EPYC, Intel Xeon).", "HSE06 relaxation, with a search for lower states, in our DFT code, 8 runs (48 atoms): 78 to 2,783 s each on 8 vCPUs (AMD EPYC, Intel Xeon).", "HSE06 band edges of the host in our DFT code (8 atoms): 6 s on 16 vCPUs (AMD EPYC).", "HSE06 relaxation of the host's own cell in our DFT code (8 atoms): 12 s on 8 vCPUs (Intel Xeon).", "HSE06 band edges of the host in our DFT code (8 atoms): 13 s on 8 vCPUs (Intel Xeon).", "DD-RSH-CAM single point, with a search for lower states, in our DFT code, 2 runs (48 atoms): 216 to 505 s each on 8 vCPUs (AMD EPYC, Intel Xeon).", "DD-RSH-CAM relaxation, with a search for lower states, in our DFT code, 8 runs (48 atoms): 153 to 1,933 s each on 8 vCPUs (AMD EPYC, Intel Xeon).", "DD-RSH-CAM band edges of the host in our DFT code (8 atoms): 9 s on 16 vCPUs (AMD EPYC).", "DD-RSH-CAM relaxation of the host's own cell in our DFT code (8 atoms): 51 s on 8 vCPUs (Intel Xeon).", "DD-RSH-CAM band edges of the host in our DFT code (8 atoms): 52 s on 8 vCPUs (Intel Xeon).", "HSE06 single point of a reference in our DFT code, 2 runs (1 to 2 atoms): 13 to 17 s each on 8 vCPUs (AMD EPYC).", "r²SCAN+rVV10 single point, with a search for lower states, in our DFT code, 5 runs (48 atoms): 48 to 611 s each on 8 vCPUs (AMD EPYC, Intel Xeon).", "r²SCAN+rVV10 single point of a reference in our DFT code, 2 runs (1 to 2 atoms): 4 s each on 8 vCPUs (AMD EPYC).", "G₀W₀ of the host in our DFT code (8 atoms): 9 s on 16 vCPUs (AMD EPYC).", "G₀W₀ of a doped supercell in our DFT code (48 atoms): 87 s on 16 vCPUs (Intel Xeon)."]}